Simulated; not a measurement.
{"formula": "Ce2PrTbN4", "space_group": "P2/m", "property": "relaxed structure and formation energy", "method": {"name": "r²SCAN", "program": "our DFT code", "known_error": "On compounds of trivalent lanthanides with 4f in the core in our tests, it missed measured volumes by 1.5% and five formation enthalpies by 0.1 eV per atom on average. Its competing phases and elements may have used any of our builds. Put on one zero, their energies agreed within 0.13 meV per atom in nine of ten, but about one magnetic run in fifty ended in another state."}, "notes": ["A learned potential took the relaxation's first steps, and DFT finished it. No distortion of lower symmetry was looked for, except any that an order of spins or orbitals brings, so the crystal may be unstable against one.", "The hull is built from a list of measured and predicted phases of these elements, in the same method. Most of those were relaxed by a learned potential and then loosely by DFT, which in a few left the potential's cell as it was.", "The states at the Fermi level are averaged over about 0.1 eV.", "A label such as Ce1 counts that element's sites, in the structure's order.", "Our list of phases has no other structure of this formula, so none was compared.", "Pr and Tb are calculated as trivalent, with their 4f electrons held in the core, so those moments and levels are left out. Their PAW files are pslibrary's, regenerated with an added f projector that was set by agreement with VASP.", "Holding 4f in the core leaves false steps in formation energy from one lanthanide to the next. The energy above the hull mostly cancels these steps. r²SCAN leaves the 4f electron of trivalent Ce at the Fermi level, which can make an insulator a metal. A partly filled 4f shell has several states in r²SCAN, and a calculation can end in one that is up to 0.1 eV per atom above the lowest. A frozen 4f shell overstates the lanthanides' contraction.", "r²SCAN can give a metal moments that are too large, or that the real one lacks, and can choose the wrong order.", "The moment on Ce is the spin alone, without the orbital moment, which opposes the spin and is usually larger."], "values": {"formation_energy_eV_per_atom": -1.706, "energy_above_hull_meV_per_atom": 14, "band_gap_eV": 0.0, "states_at_fermi_level_per_eV_per_atom": 0.48, "unenhanced_sommerfeld_coefficient_mJ_per_K2_per_mol_of_atoms": 1.13, "density_g_per_cm3": 8.12, "volume_Å3_per_atom": 16.26, "magnetic_order_without_the_4f_moments_of_Pr_and_Tb": "antiferromagnetic", "kind_of_order_is_decided_in_this_method": true, "net_moment_without_the_4f_moments_of_Pr_and_Tb_μB_per_formula_unit": 0.0, "dimensions_of_bonding": 3, "is_polar": false, "nearest_neighbours_Å": {"Ce–N": 2.48, "Tb–N": 2.52, "Pr–N": 2.59}, "neighbours": {"Ce1": "6 N at 2.55 Å, 4 Pr at 3.58 Å, 6 Ce (2 at 3.58 and 4 at 3.59 Å) and 2 Tb at 3.59 Å [CeN₆ octahedron]", "Ce2": "6 N at 2.48 Å, 4 Tb at 3.58 Å, 6 Ce (2 at 3.58 and 4 at 3.59 Å) and 2 Pr at 3.59 Å [CeN₆ octahedron]", "Pr": "6 N at 2.59 Å, 6 Ce (4 at 3.58 and 2 at 3.59 Å), 2 Pr at 3.58 Å and 4 Tb at 3.59 Å [PrN₆ octahedron]", "Tb": "6 N at 2.52 Å, 6 Ce (4 at 3.58 and 2 at 3.59 Å), 2 Tb at 3.58 Å and 4 Pr at 3.59 Å [TbN₆ octahedron]", "N1": "3 Ce (2 at 2.48 and 1 at 2.55 Å), 1 Tb at 2.52 Å and 2 Pr at 2.59 Å", "N2": "3 Ce (1 at 2.48 and 2 at 2.55 Å), 2 Tb at 2.52 Å and 1 Pr at 2.59 Å"}, "lowest_mixture_of_other_formulas": [{"formula": "CePrN2", "space_group": "R-3m", "share_of_atoms": 0.4, "formation_energy_eV_per_atom": -1.621, "structure_is_by_analogy": true}, {"formula": "Ce5PrN6", "space_group": "C2/m", "share_of_atoms": 0.3, "formation_energy_eV_per_atom": -1.671, "structure_is_from": "Alexandria"}, {"formula": "CeTb5N6", "space_group": "C2/m", "share_of_atoms": 0.3, "formation_energy_eV_per_atom": -1.902, "structure_is_from": "Alexandria"}], "energy_above_that_mixture_meV_per_atom": 14}, "structure": {"cell": {"a": 6.2, "b": 3.58, "c": 6.214, "beta": 109.41}, "sites": [["Ce", "1a", 0, 0, 0], ["Ce", "1f", 0, 0.5, 0.5], ["Pr", "1e", 0.5, 0.5, 0], ["Tb", "1g", 0.5, 0, 0.5], ["N", "2m", 0.2404, 0, 0.7369], ["N", "2n", 0.2475, 0.5, 0.2584]], "relaxed_in": "r²SCAN", "before_relaxation": {"source": "a calculated one from the Alexandria database", "space_group": "P2/m", "cell": {"a": 6.191, "b": 3.579, "c": 6.209, "beta": 109.47}, "sites": [["Ce", "1a", 0, 0, 0], ["Ce", "1f", 0, 0.5, 0.5], ["Pr", "1e", 0.5, 0.5, 0], ["Tb", "1g", 0.5, 0, 0.5], ["N", "2m", 0.2362, 0, 0.7376], ["N", "2n", 0.2432, 0.5, 0.2553]]}}, "notes_on_the_results": {"notes": ["Through its 6 N, Ce1 shares edges with 6 Ce, 4 Pr and 2 Tb, and corners with 6 Tb. Through its 6 N, Ce2 shares edges with 6 Ce, 2 Pr and 4 Tb, and corners with 6 Pr. Through its 6 N, Pr shares edges with 6 Ce, 2 Pr and 4 Tb, and corners with 6 Ce. Through its 6 N, Tb shares edges with 6 Ce, 4 Pr and 2 Tb, and corners with 6 Ce.", "The formation energy is relative to fcc Ce, double hcp Pr, hcp Tb (taken without spin, though weak 5d moments would lower that metal by about 20 meV per atom in r²SCAN with 4f frozen) and N₂ molecules."]}, "run_times": {"relaxation_and_ground_state": ["The learned potential PET-OMat, first guess at the structure, which DFT may not use (8 atoms): 7 s on 4 vCPUs (AMD EPYC).", "Our DFT code, r²SCAN single point, 6 runs (8 atoms): from 16 s (250 k-points, light settings) to 29 s (250 k-points, spin-polarised, light settings) on 4 vCPUs (Intel Xeon), summing to 2.4 min.", "Our DFT code, r²SCAN single point, 17 runs (spin-polarised): from 9 s (8 atoms, 288 k-points, light settings) to 2.1 min (32 atoms, 72 k-points, light settings) on 16 vCPUs, summing to 10 min.", "Our DFT code, r²SCAN relaxation (8 atoms, 288 k-points, spin-polarised, 6 steps): 38 s on 16 vCPUs (Intel Xeon).", "Our DFT code, r²SCAN single point (8 atoms, 250 k-points, spin-polarised, light settings): 3.5 min on 4 vCPUs (Intel Xeon).", "Our DFT code, r²SCAN single point with band energies (16 atoms, 336 k-points, bands at 258 k-points, spin-polarised): 73 s on 16 vCPUs (Intel Xeon).", "Together these used 3.7 vCPU-hours."]}}